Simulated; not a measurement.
{"formula": "InGa4", "space_group": "I4/mmm", "property": "Bader charges", "method": {"name": "r²SCAN, with Bader's analysis of the density", "program": "our DFT code", "known_error": "In our tests on over 100 crystals, our DFT code's and VASP's mean charges of an element differed by 0.01 e in the median, and by about 0.3 e at most, in perchlorates, where our DFT code's match a calculation with all the electrons."}, "notes": ["Sites are numbered by element in the order of the structure's list, and are given only where an element's atoms differ by 0.05 e or more.", "A Bader charge is not an oxidation state: in a salt it's usually smaller, and in an alloy it also counts how the atoms share the space.", "Our own script averages the atoms' charges, and gives any maximum of the density on a bond between two like atoms of a non-metal or metalloid to those atoms.", "Electrons between the atoms, as in an electride, count as an atom's unless the density has a maximum there."], "structure": {"cell": {"a": 4.253, "c": 11.28}, "sites": [["In", "2a", 0, 0, 0], ["Ga", "4d", 0, 0.5, 0.25], ["Ga", "4e", 0, 0, 0.3896]], "relaxed_in": "r²SCAN", "starting_structure": "a calculated one from the Alexandria database"}, "values": {"mean_charges_e": {"In": 0.36, "Ga": -0.09}, "charges_of_unlike_sites_e": {"Ga1": 0.0, "Ga2": -0.18}, "mean_basin_volumes_Å3": {"In": 25.1, "Ga": 19.2}}, "ground_state": {"method": "r²SCAN", "program": "our DFT code", "energy_above_hull_meV_per_atom": 51, "magnetic_order": "none"}, "notes_on_the_results": {"notes": ["The remaining notes are on the crystal's structure and ground state.", "The crystal's relaxation began in space group Fmmm with 5 atoms in the primitive cell, and ended within 0.03 Å of the higher symmetry of space group I4/mmm."]}, "run_times": {"this_property": ["Our DFT code, r²SCAN single point with Bader charges (5 atoms, 864 k-points): 13 s on 4 vCPUs (AMD EPYC)."]}}